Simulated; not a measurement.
{"formula": "Ag3AuCl8", "space_group": "C2/m", "property": "magnetic ground state among collinear orders", "method": {"name": "r²SCAN+rVV10", "program": "dft", "known_error": "On oxides and halides that come out as metals without a U in our tests, it told rightly whether a magnet has a net moment or is an antiferromagnet in 25 of 44, and gave moments to 32 of 38 that have no magnetic order. Its competing phases and elements may have used any of our builds. Put on one zero, their energies agreed within 0.13 meV per atom in nine of ten, but about one magnetic run in fifty ended in another state."}, "notes": ["The moments are spins alone, and a site's is that within a sphere whose radius is about 0.4 of its atom's shortest bond.", "A label such as Ag2 counts that element's sites, in the structure's order.", "The values with spin–orbit coupling rest on a further run, with no atom moved and the spins started along c. All the others leave it out.", "Without a U, r²SCAN+rVV10 can turn an insulating oxide or halide with moments into a metal.", "r²SCAN+rVV10 can give a metal moments that are too large, or that the real one lacks, and can choose the wrong order."], "caution": "Some of these results are doubtful; see the notes after them.", "structure": {"cell": {"a": 12.929, "b": 7.351, "c": 6.775, "beta": 115.39}, "sites": [["Ag", "2a", 0, 0, 0], ["Ag", "4f", 0.25, 0.25, 0.5], ["Au", "2b", 0, 0.5, 0], ["Cl", "4i", 0.2412, 0, 0.2447], ["Cl", "4i", 0.2177, 0, 0.7129], ["Cl", "8j", -0.008, 0.2822, 0.2372]], "relaxed_in": "r²SCAN+rVV10", "starting_structure": "a calculated one from the Alexandria database"}, "values": {"magnetic_order": "antiferromagnetic", "kind_of_order_is_decided_in_this_method": true, "net_moment_μB_per_formula_unit": 0.0, "site_moments_μB": {"Ag2": [0.35, -0.35], "Cl1": [0.23, -0.23], "Cl2": [0.23, -0.23]}, "with_spin_orbit": {"sizes_of_spin_moments_μB": {"Ag": {"from": 0.0, "to": 0.34}, "Cl": {"from": 0.0, "to": 0.23}}}, "without_it_on_the_same_k_points": {"sizes_of_spin_moments_μB": {"Ag": {"from": 0.0, "to": 0.34}, "Cl": {"from": 0.0, "to": 0.23}}}, "list_of_orders": [{"order": "the ground state's order (spins opposed in none of the Ag2–Ag2 pairs at 3.67 Å, none at 6.44 Å and all at 6.86 Å)", "energy_meV_per_magnetic_atom": -6.4}, {"order": "spins opposed in none of the Ag2–Ag2 pairs at 3.67 Å, all at 6.44 Å and all at 6.86 Å", "energy_meV_per_magnetic_atom": -6.2}, {"order": "spins opposed in half of the Ag2–Ag2 pairs at 3.67 Å, half at 6.44 Å and all at 6.86 Å", "energy_meV_per_magnetic_atom": -1.5}, {"order": "spins opposed in half of the Ag2–Ag2 pairs at 3.67 Å, half at 6.44 Å and half at 6.86 Å", "energy_meV_per_magnetic_atom": -0.2}, {"order": "parallel spins", "energy_meV_per_magnetic_atom": 0}, {"order": "spins opposed in all of the Ag2–Ag2 pairs at 3.67 Å, all at 6.44 Å and none at 6.86 Å", "energy_meV_per_magnetic_atom": 23}]}, "ground_state": {"method": "r²SCAN+rVV10", "program": "dft", "energy_above_hull_meV_per_atom": 15}, "notes_on_the_results": {"notes": ["By their coarse meshes of k-points, the list's energies can be several meV off.", "Spins are parallel out to 6.46 Å, and opposed in all of the Ag2–Ag2 pairs at 6.78 Å and in all at 7.08 Å. The spins form alternating (001) layers, 6.1 Å apart.", "This is the lowest state found from 18 collinear starts. The list's distances and energies, per magnetic atom, are from rougher runs with fewer k-points, on the structure relaxed from parallel spins. With the two compared states relaxed and with the full k-points, this state lies 8.2 meV per magnetic atom below parallel spins. The list leaves out further states, from +23 up. The atoms that count as magnetic here are 2/3 of the Ag."]}}